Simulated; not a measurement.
{"formula": "Y2BiAs", "space_group": "P6_3/mmc", "property": "Bader charges", "method": {"name": "r²SCAN+rVV10, with Bader's analysis of the density", "program": "our DFT code", "known_error": "In our tests on over 100 crystals, our DFT code's and VASP's mean charges of an element differed by 0.01 e in the median, and by about 0.3 e at most, in perchlorates, where our DFT code's match a calculation with all the electrons."}, "notes": ["A Bader charge is not an oxidation state: in a salt it's usually smaller, and in an alloy it also counts how the atoms share the space.", "Our own script averages the atoms' charges, and gives any maximum of the density on a bond between two like atoms of a non-metal or metalloid to those atoms.", "Electrons between the atoms, as in an electride, count as an atom's unless the density has a maximum there.", "The values leave out spin–orbit coupling."], "structure": {"cell": {"a": 4.245, "c": 14.293}, "sites": [["Y", "4f", "1/3", "2/3", 0.612], ["Bi", "2c", "1/3", "2/3", 0.25], ["As", "2a", 0, 0, 0]], "relaxed_in": "r²SCAN+rVV10", "starting_structure": "a calculated one from the Alexandria database"}, "values": {"mean_charges_e": {"Y": 1.75, "Bi": -1.6, "As": -1.9}, "mean_basin_volumes_Å3": {"Y": 16.5, "Bi": 42.9, "As": 35.5}}, "ground_state": {"method": "r²SCAN+rVV10", "program": "our DFT code", "energy_above_hull_meV_per_atom": 48, "magnetic_order": "none"}, "notes_on_the_results": {"notes": ["The remaining notes are on the crystal's structure and ground state.", "Spin–orbit coupling takes the ground state's density of states at the Fermi level from 0.17 to 0.20 per eV per atom."]}, "run_times": {"this_property": ["Our DFT code, r²SCAN+rVV10 single point with Bader charges (8 atoms, 576 k-points): 22 s on 4 vCPUs (Intel Xeon)."]}}